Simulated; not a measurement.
{"formula": "Zr3N4", "space_group": "Pnma", "property": "Seebeck coefficient against doping and temperature", "of": {"carriers": "electrons"}, "method": {"name": "Boltzmann equation at a constant relaxation time, on HSE06's bands with spin–orbit coupling, as our own script fitted them to its levels and r²SCAN's", "program": "The DFT code and BoltzTraP2 26.3.1", "known_error": "In our only tests with gaps over 1 eV in r²SCAN, on three oxides and TiCoSb, whose gaps reach 2.2 eV, it fell short of all 14 measured coefficients, typically by a third. Our checks add no k-points between the lines that a note describes, so a value can occasionally be off by several times what they show, above all where many bands cross near an edge, as in a supercell."}, "notes": ["Each mass is that of one parabolic band with as many electrons and the same conductivity or Seebeck coefficient.", "While one sign of carrier conducts, the coefficient depends on how the relaxation time changes with energy, and not on its length. The second set of values has scattering in proportion to the density of states, which in doped crystals missed measurements by more, nearly always falling short, and sometimes had the wrong sign.", "The highest power factor is sought among the dopings of 10¹⁷ to 10²¹ per cm³ that give the coefficient the carriers' own sign, and leave the Fermi level within 0.5 eV of the gap.", "Doping only moves the Fermi level in the static crystal's bands, which is crude at 10²¹ per cm³. Phonon drag and polarons are left out, and whether the crystal can be so doped or so heated isn't calculated.", "The remaining notes are on the crystal's structure and ground state.", "The gap in r²SCAN is typically 20 to 30% too narrow, by our tests."], "caution": "Some of these results are doubtful; see the notes after them.", "values": {"net_doping_per_cm3": [1e+18, 1e+19, 1e+20, 1e+21], "seebeck_coefficient_microvolt_per_K": {"300 K": [-652, -454, -256, -57], "600 K": [-697, -498, -299, -94], "900 K": [-720, -521, -322, -117]}, "seebeck_coefficient_with_scattering_by_density_of_states_microvolt_per_K": {"300 K": [-644, -446, -256, -77], "600 K": [-714, -515, -317, -116], "900 K": [-738, -540, -341, -134]}, "seebeck_coefficient_by_axis_microvolt_per_K": {"a": {"300 K": [-614, -415, -217, -18], "600 K": [-656, -458, -258, -55], "900 K": [-690, -491, -293, -106]}, "b": {"300 K": [-660, -462, -263, -61], "600 K": [-702, -504, -304, -97], "900 K": [-723, -524, -325, -118]}, "c": {"300 K": [-631, -432, -235, -47], "600 K": [-680, -482, -283, -82], "900 K": [-709, -510, -311, -113]}}, "conductivity_over_relaxation_time_1e18_per_ohm_m_s": {"300 K": [0.021, 0.21, 2.1, 18], "600 K": [0.019, 0.19, 1.9, 17], "900 K": [0.018, 0.18, 1.7, 16]}, "conductivity_over_relaxation_time_by_axis_1e18_per_ohm_m_s": {"a": {"300 K": [0.0032, 0.032, 0.3, 1.5], "600 K": [0.0021, 0.021, 0.2, 1.3], "900 K": [0.0016, 0.016, 0.16, 1.1]}, "b": {"300 K": [0.047, 0.47, 4.7, 45], "600 K": [0.045, 0.45, 4.5, 42], "900 K": [0.043, 0.42, 4.2, 39]}, "c": {"300 K": [0.013, 0.13, 1.2, 8.8], "600 K": [0.01, 0.1, 0.98, 7.8], "900 K": [0.0087, 0.087, 0.85, 7.2]}}, "undoped_seebeck_coefficient_microvolt_per_K": {"900 K": 180}, "undoped_seebeck_coefficient_with_scattering_by_density_of_states_microvolt_per_K": {"900 K": 718}, "undoped_seebeck_coefficient_by_axis_microvolt_per_K": {"a": {"900 K": 1131}, "b": {"900 K": -412}, "c": {"900 K": 271}}, "undoped_conductivity_over_relaxation_time_1e18_per_ohm_m_s": {"900 K": 4e-05}, "undoped_conductivity_over_relaxation_time_by_axis_1e18_per_ohm_m_s": {"a": {"900 K": 3.6e-05}, "b": {"900 K": 6.2e-05}, "c": {"900 K": 2.1e-05}}, "undoped_carriers_of_each_sign_per_cm3": {"900 K": 940000000000000.0}, "fermi_level_above_the_conduction_band_bottom_eV": {"300 K": [-0.14, -0.07, -0.01, 0.1], "600 K": [-0.32, -0.2, -0.07, 0.1], "900 K": [-0.51, -0.33, -0.15, 0.09]}, "conductivity_mass_in_electron_masses": {"300 K": [1.3, 1.3, 1.4, 1.5], "600 K": [1.5, 1.5, 1.5, 1.7], "900 K": [1.6, 1.6, 1.6, 1.8]}, "seebeck_mass_in_electron_masses": {"300 K": [3.4, 3.4, 3.3, 1.9], "600 K": [2.4, 2.4, 2.3, 1.7], "900 K": [1.9, 1.9, 1.9, 1.5]}, "highest_power_factor_over_relaxation_time_1e10_W_per_m_K2_s": {"300 K": 16, "600 K": 23, "900 K": 27}, "doping_at_that_power_factor_per_cm3": {"300 K": 2e+20, "600 K": 4e+20, "900 K": 4e+20}, "seebeck_coefficient_at_that_power_factor_microvolt_per_K": {"300 K": -180, "600 K": -184, "900 K": -190}, "gap_of_these_bands_eV": 1.97}, "structure": {"cell": {"a": 9.797, "b": 3.282, "c": 10.817}, "sites": [["Zr", "4c", 0.0691, 0.25, 0.1249], ["Zr", "4c", 0.1069, 0.25, 0.5935], ["Zr", "4c", 0.2308, 0.25, 0.8529], ["N", "4c", 0.006, 0.25, 0.7745], ["N", "4c", 0.2624, 0.25, 0.2151], ["N", "4c", 0.3567, 0.25, 0.4819], ["N", "4c", 0.397, 0.25, 0.9723]], "relaxed_in": "r²SCAN", "starting_structure": "a calculated one from the Materials Project"}, "ground_state": {"method": "r²SCAN", "program": "dft", "energy_above_hull_meV_per_atom": 0, "magnetic_order": "none"}, "notes_on_the_results": {"notes": ["The bands are r²SCAN's, corrected by a fit to HSE06's own levels at 38 k-points. Near the edges the fit misses a point that is left out of it by about 4 meV, on average.", "The bands have a gap of 1.97 eV, against a gap of 1.42 eV in r²SCAN with spin–orbit coupling.", "Within 0.3 eV of their bottom, the conduction bands have minima at Γ (one valley), at the zone-boundary point k = (0.5, 0, 0.5) (one valley, shared by 2 bands, 0.01 eV higher) and at Γ (one valley, 0.25 eV higher). Here k is in the reciprocal axes of the conventional cell. Valleys with a barrier of under 15 meV between them count as one. Where two bands cross, the interpolation can make the crossing look like a valley.", "The sums count the calculated bands' states within 1.2 eV of the band edges, with BoltzTraP2's limit on the Fermi function's argument (fd._FD_XMAX) set to 60. For the second set, our script finds the mean squared velocity at each energy in bins of 0.005 meV, on up to eight randomly shifted k-meshes.", "BoltzTraP2 interpolated the bands from 503 k-points that symmetry leaves distinct, and misses further points near the edges by about 1 meV. The crystal's lattice planes lie up to 10.8 Å apart, so each k-point near a band edge was put on a line of 16 across the zone, at right angles to those planes. As a check, the sums were repeated with lines of half as many, and with a Fourier series that is smoother from one line to the next, each time with other random shifts. That changes the given tables of Seebeck coefficients and conductivities by 5% or less, with a coefficient's size taken as at least 86 μV/K and at most 500.", "The undoped values hang on the gap, and the coefficient above all on the assumption that electrons and holes have the same relaxation time. At 900 K they hold only for a perfect crystal, since a real one's defects can outnumber so few carriers. At 300 and 600 K so few carriers cross the gap that they aren't given.", "The values without an axis are for grains of all orientations side by side. It can conduct under 5% as well along a as it does at best, so the coefficient there is of little use."]}, "run_times": {"this_property": ["r²SCAN+SOC single point with band energies, 11 runs (28 atoms, 32 k-points): from 25 s (bands at 8 k-points) to 3.1 min (bands at 65 k-points) on 16 vCPUs, summing to 15 min.", "Gaussian-process model of a hybrid's correction to the bands, 3 runs: 2 s each on 4 vCPUs (AMD EPYC), summing to 6 s.", "HSE06+SOC single point with band energies, 4 runs (28 atoms, 12 k-points, light settings): from 1.9 min (bands at 6 k-points) to 2.4 min (bands at 9 k-points) on 32 vCPUs (AMD EPYC), summing to 8.6 min.", "BoltzTraP2, band interpolation and Boltzmann transport, 3 runs (28 atoms, 14 bands): from 14 s (270 irreducible k-points) to 19 s (503 irreducible k-points) on 4 vCPUs (AMD EPYC), summing to 49 s.", "BoltzTraP2, band interpolation and search for valleys (28 atoms, 14 bands, 184 irreducible k-points): 4 s on 4 vCPUs (AMD EPYC).", "Together these used 8.5 vCPU-hours."]}}